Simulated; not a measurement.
{"formula": "Ce8CoGa3", "space_group": "P6_3mc", "property": "orbital make-up of the electronic states", "method": {"name": "r²SCAN, with Löwdin's projections of the states", "program": "our DFT code", "known_error": "In our tests on 61 crystals, our DFT code and VASP agreed within 0.05 eV on a centre and 1 point on a share nine times in ten, but another choice of orbitals often changes a share by 10 to 60% of itself, and typically moves a centre by 0.1 eV, or by 0.3 for an early metal's d and 0.7 for a metal's p."}, "notes": ["Our DFT code projects the states on free atoms' orbitals, made orthogonal by Löwdin's method, and our own script averages over energy, so counts and shares are approximate.", "A shell's centre is the mean energy of the middle 80% of its filled states, over all its element's atoms, and its marks are the means around their 10% and 90% points. Its count includes its share of the bonds, so a formally empty shell has one too.", "Energies are from the Fermi level, and states are counted down to −12 eV, or −17 for Ce 5d, Ga 4s and Ga 4p. A shell may have gaps between its marks, so its centre is a mean and needn't be a level. Weight in a distant band can pull a mark far out, and the centre too.", "Densities of states are of both spins, and are converged to about 5%, except beside narrow peaks and in dips. Those at the Fermi level are averaged over about 0.1 eV, so beside a steep edge they take in its tail.", "The rest of the states lies in shells that aren't named, such as most elements' outer s, or in no orbital, as between the atoms. Most metals' empty p shells aren't projected on, so their neighbours' counts and shares take in part of that weight.", "The d shell of Ce is wide enough to take in part of the neighbours' states, so its weight in the filled states and at the Fermi level can be too high.", "These states are calculated without spin–orbit coupling, which would split Ce 4f.", "The remaining notes are on the crystal's structure and ground state.", "r²SCAN leaves the 4f electron of trivalent Ce at the Fermi level, which can make an insulator a metal. A partly filled 4f shell has several states in r²SCAN, and a calculation can end in one that is up to 0.1 eV per atom above the lowest. r²SCAN puts the magnetic metals Cr, Fe and Co too low in energy beside many of their compounds, so one that has been made can seem unstable, most of all where that element is among its competing phases.", "r²SCAN can give a metal moments that are too large, or that the real one lacks, and can choose the wrong order."], "structure": {"cell": {"a": 10.241, "c": 6.575}, "sites": [["Ce", "2a", 0, 0, 0], ["Ce", "2b", "1/3", "2/3", 0.1331], ["Ce", "6c", 0.1739, 0.8261, 0.7506], ["Ce", "6c", 0.4682, 0.5318, 0.5226], ["Co", "2b", "1/3", "2/3", 0.8129], ["Ga", "6c", 0.1665, 0.8335, 0.2554]], "relaxed_in": "r²SCAN", "starting_structure": "a calculated one from the Materials Project"}, "values": {"filled_shells": {"Ce 5d": {"electrons_per_atom": 2.4, "centre_eV": -1.63, "lower_mark_eV": -4.3, "upper_mark_eV": -0.4}, "Ce 4f": {"electrons_per_atom": 1.1, "centre_eV": -0.52, "lower_mark_eV": -1.8, "upper_mark_eV": -0.1}, "Co 3d": {"electrons_per_atom": 7.8, "centre_eV": -2.42, "lower_mark_eV": -3.0, "upper_mark_eV": -1.2}, "Ga 4s": {"electrons_per_atom": 1.1, "centre_eV": -5.96, "lower_mark_eV": -6.3, "upper_mark_eV": -5.0}, "Ga 4p": {"electrons_per_atom": 2.0, "centre_eV": -1.44, "lower_mark_eV": -2.4, "upper_mark_eV": -0.5}}, "states_at_the_fermi_level_per_eV_per_atom": 1.38, "mean_states_per_eV_per_atom_in_ranges_from_the_fermi_level": {"−1.5 to 0 eV": 1.28, "−0.3 to 0 eV": 1.31, "0 to 0.3 eV": 2.24, "0 to 1.5 eV": 5.03}, "shares_at_the_fermi_level_percent": {"Ce 4f": 66, "Ce 5d": 25, "Ga 4p": 4, "Co 3d": 1, "the rest": 3}, "states_at_the_fermi_level_per_eV_per_atom_of_its_element": {"Ce 5d": 0.52, "Ce 4f": 1.36, "Co 3d": 0.2, "Ga 4s": 0.017, "Ga 4p": 0.23}}, "ground_state": {"method": "r²SCAN", "program": "our DFT code", "energy_above_hull_meV_per_atom": 31, "magnetic_order": "ferromagnetic"}, "notes_on_the_results": {"notes": ["Within 1.5 eV of the Fermi level the density of states, per eV and atom and averaged over about 0.1 eV, is highest (6.78) at +1.10 eV. Within 1.5 eV of the Fermi level it is lowest (1.02) at the lower end of that range."]}, "run_times": {"this_property": ["Our DFT code, r²SCAN single point with density of states (24 atoms, 96 k-points, 640-point k-mesh for the density of states, spin-polarised): 11 min on 16 vCPUs (AMD EPYC)."]}}